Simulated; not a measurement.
{"formula": "NH4HCO2", "space_group": "Pc", "property": "effective masses", "method": {"name": "r²SCAN+rVV10 without spin–orbit coupling or phonons, as the bare bands' conductivity masses, averaged over each edge's carriers at 300 K", "program": "The DFT code and BoltzTraP2 26.3.1", "known_error": "We have no test on crystals of molecules, whose masses depend strongly on the functional, and whose real carriers often hop as small polarons."}, "notes": ["A carrier's mass is the harmonic mean over directions.", "The distance to the next band is the least at one k-point, among the states within 0.1 eV of the edge.", "Coordinates of k are in the reciprocal axes of the conventional cell.", "The remaining notes are on the crystal's structure and ground state.", "In a crystal of molecules, the gap in r²SCAN+rVV10 was typically 35 to 45% narrower than by G₀W₀ in our tests."], "structure": {"cell": {"a": 3.577, "b": 4.654, "c": 9.025, "beta": 89.22}, "sites": [["C", "2a", 0, 0.1224, 0], ["H", "2a", 0.0095, 0.06, 0.4209], ["H", "2a", 0.3196, 0.4042, 0.2006], ["H", "2a", 0.334, 0.237, 0.6708], ["H", "2a", 0.6471, 0.3917, 0.7875], ["H", "2a", 0.6713, 0.4607, 0.603], ["O", "2a", 0.0797, 0.0719, 0.1328], ["O", "2a", 0.9093, 0.3646, 0.9499], ["N", "2a", 0.493, 0.4194, 0.6919]], "relaxed_in": "r²SCAN+rVV10", "starting_structure": "a calculated one from the Materials Project"}, "values": {"electron_mass_mₑ": 2.0, "electron_masses_by_direction_mₑ": {"at 18° from the normal to the bc plane": 1.4, "at 18° from c": 1.9, "along b": 3.7}, "electron_density_of_states_mass_mₑ": 2.1, "effective_density_of_conduction_states_at_300_K_per_cm3": 7.6e+19, "conduction_bottom_at": "zone-boundary point k = (0.5, 0.5, 0)", "distance_to_the_next_conduction_band_eV": 0.27, "hole_mass_mₑ": 3.0, "hole_masses_by_direction_mₑ": {"at 8° from c": 2.1, "along b": 2.1, "at 8° from the normal to the bc plane": 18}, "hole_density_of_states_mass_mₑ": 3.7, "effective_density_of_valence_states_at_300_K_per_cm3": 1.8e+20, "valence_top_at": "zone-boundary point k = (0, 0.5, 0)", "distance_to_the_next_valence_band_eV": 0.07}, "ground_state": {"method": "r²SCAN+rVV10", "program": "dft", "energy_above_hull_meV_per_atom": 56, "magnetic_order": "none"}, "run_times": {"this_property": ["r²SCAN+rVV10 single point with band energies, 5 runs (18 atoms, 60 k-points): from 7 s (bands at 286 k-points) to 11 s (bands at 320 k-points) on 16 vCPUs (AMD EPYC), summing to 44 s.", "BoltzTraP2, band interpolation and Boltzmann transport (18 atoms, 6 bands, 615 irreducible k-points): 14 s on 4 vCPUs (AMD EPYC).", "Together these used 13 vCPU-minutes."]}}